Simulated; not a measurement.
{"title": "GaCH₃(g) → GaCH₃*, on H-covered InN(0001)", "sort": "adsorption of a growth species", "process": "epitaxy on InN from the vapour, or its doping, pretreatment or contamination", "equation": "GaCH₃(g) → GaCH₃*", "surface": "H-covered InN(0001): the face that ends in In. Three top atoms in four bear H. In the equation, * marks a group on the surface.", "molecules": ["monomethylgallium"], "series": [{"series": "adsorption of a growth species, as the crystal changes (reaction: GaCH₃(g) → GaCH₃*; face: (0001); cover: H; with one top atom in four uncovered)", "what_changes": "the crystal", "here": "InN"}, {"series": "adsorption of a growth species, as the reaction changes (crystal: InN; face: (0001); cover: H; with one top atom in four uncovered)", "what_changes": "the reaction", "here": "GaCH₃(g) → GaCH₃*"}, {"series": "adsorption of a growth species, as the face changes (reaction: GaCH₃(g) → GaCH₃*; crystal: InN; cover: H)", "what_changes": "the face", "here": "(0001), with one top atom in four uncovered"}], "method": {"slab": "The slab has 8 atomic layers, and was built at the bulk's r²SCAN+rVV10 lattice constants. Its lowest two layers are held, as is the underside's ending of H on three dangling bonds in four and BF₃ on the fourth. The top's reconstruction and cover were chosen, and weren't tested against others. For this record DFT relaxed all but the 45 held atoms of the slab's 126 (In₄₈B₃N₄₈H₁₈F₉), in a periodic cell of 12.25 by 12.25 Å at 120° (1.30 nm²) that is 30 Å high.", "dft": "Plane-wave PAW DFT in our DFT code, with a cutoff of 570 eV (around which the plane waves fade out), a 2×2 mesh of k-points shifted from Γ by 0.5 and 0.5 of a step, Gaussian smearing of 0.02 eV and a dipole correction. Each gas is one molecule in a box, at the same cutoff. Structures were converged on r²SCAN+rVV10's own forces, to 0.03 eV/Å unless a doubt says otherwise, by our optimiser, in which a learned potential only chooses the next point. Each energy is then a single point with a search for lower electronic states, magnetic ones included. The values in HSE06-D3(BJ), rev-vdW-DF2, RPBE and ωB97M-V are such single points on r²SCAN+rVV10's structures, and not those methods' own minima or saddles. RPBE has no dispersion term, so can put a state that dispersion binds, as it does a large adsorbed molecule, far too high.", "search": "Where a state's sites or forms were searched, that was done with the potential PET-MAD (PET-MAD-S 1.6, learned from r²SCAN without spin), with D3(BJ) added. DFT relaxed the lowest few, and its lowest is given, passing over any that were seen to have split or swapped atoms. A lower form may exist."}, "known_errors": ["This sort of step hasn't been checked against measurements. Where 17 of our saddles' energies from the gas were set against experiments, mostly for small molecules on silicon and metals, r²SCAN+rVV10 was off by 0.38 eV on average (70% of their mean size), and too low in 16. On the same structures the error was 0.30 eV (55%) in rev-vdW-DF2, 0.28 eV (51%) in RPBE.", "On our structures, mostly of non-metals, VASP's single points repeated 133 of r²SCAN+rVV10's barriers to 0.008 eV on average (1% of their mean size), and 159 reaction energies to 0.012 eV (1%). A finer k-mesh moved such values by under 0.01 eV on average (under 1%), and by 0.17 eV at most.", "Energies are electronic ones, extrapolated to no smearing, with no zero-point, thermal or entropy terms and no spin–orbit coupling. They hold for this slab and coverage, and the slab's size wasn't varied for this case."], "values": [{"quantity": "adsorption energy", "definition": "The energy with the molecule in the lowest place that was found, less that of the surface and the molecule apart, so it's negative where it binds. No path from the gas was calculated. Forms in which it takes a covering atom from the surface, which can lie lower, were passed over.", "eV": {"r²SCAN+rVV10": -2.6, "HSE06-D3(BJ)": -2.57, "rev-vdW-DF2": -2.15, "RPBE": -1.65}, "agreement": "The slab's 3 methods with dispersion agree on the sign, and span 0.45 eV, or 17% of r²SCAN+rVV10's value. RPBE, without dispersion, has the same sign as r²SCAN+rVV10."}], "states": {"about": "All of these are r²SCAN+rVV10's, unless a key names another method. An atom's number is its place in the cell, and a bonded neighbour is any atom within about 1.3 times the sum of the covalent radii, which at a saddle can be a mere contact. A slab's gap and edges are those of the whole thin slab at its k-points, surface states and underside included, so they aren't the material's own. Those points omit Γ, so they can overstate even the slab's gap, and serve only to compare states. Where a molecule has no bound empty level, its LUMO is a state of its box. The dipole is the whole cell's, and is positive where its positive end is on top.", "each": [{"state": "the surface", "formula": "In₄₈B₃N₄₈H₁₈F₉", "forms_relaxed_by_dft": 1, "gap_eV": {"r²SCAN+rVV10": 1.37, "HSE06-D3(BJ)": 1.99}, "band_edges_from_the_vacuum_eV": {"r²SCAN+rVV10": {"highest_filled": -6.63, "lowest_empty": -5.27}, "HSE06-D3(BJ)": {"highest_filled": -7.07, "lowest_empty": -5.08}}, "dipole_e_Å": 0.77}, {"state": "GaCH₃ in the gas", "formula": "GaCH₃", "bonded_neighbours_Å": {"Ga1": "C2 2.02", "C2": "H5 1.10, H3 1.10, H4 1.10, Ga1 2.02"}, "bader_charges_e": {"Ga1": 0.51, "C2": -0.47}, "homo_lumo_gap_eV": {"r²SCAN+rVV10": 3.1, "HSE06-D3(BJ)": 3.63}}, {"state": "GaCH₃ on the surface", "formula": "GaIn₄₈B₃CH₂₁N₄₈F₉", "forms_relaxed_by_dft": 4, "bonded_neighbours_Å": {"Ga127": "H123 1.81, H122 1.81, C128 1.96, In1 2.63", "C128": "H129 1.09, H130 1.09, H131 1.09, Ga127 1.96"}, "bader_charges_e": {"Ga127": 0.79, "C128": -0.38}, "gap_eV": {"r²SCAN+rVV10": 1.13, "HSE06-D3(BJ)": 1.6}, "band_edges_from_the_vacuum_eV": {"r²SCAN+rVV10": {"highest_filled": -5.95, "lowest_empty": -4.82}, "HSE06-D3(BJ)": {"highest_filled": -6.26, "lowest_empty": -4.66}}, "dipole_e_Å": 1.09, "positions_Å": "In1 4.07 -0.03 17.40; H122 3.84 -3.00 19.01; H123 1.61 -1.72 19.01; Ga127 3.30 -1.36 19.54; C128 3.22 -1.48 21.49; H129 2.75 -2.41 21.80; H130 4.23 -1.44 21.89; H131 2.65 -0.63 21.88"}]}, "run_times": ["relaxations with the learned potential PET-MAD and D3(BJ) (131 atoms): 134 s on 8 vCPUs (AMD EPYC).", "r²SCAN+rVV10 relaxation in our DFT code, with the learned potential PET-MAD choosing the steps, 5 runs (126 to 131 atoms): 179 to 655 s each on 16 vCPUs (AMD EPYC 9755, Intel Xeon 6975P-C, Intel Xeon Platinum 8488C).", "r²SCAN+rVV10 single point in our DFT code, with a search for lower electronic states, 5 runs (126 to 131 atoms): 219 to 624 s each on 16 vCPUs (AMD EPYC, Intel Xeon).", "rev-vdW-DF2 single point in our DFT code, with a search for lower electronic states, 2 runs (126 to 131 atoms): 236 to 708 s each on 16 vCPUs (AMD EPYC, Intel Xeon).", "RPBE single point in our DFT code, with a search for lower electronic states, 2 runs (126 to 131 atoms): 190 to 279 s each on 16 vCPUs (AMD EPYC, Intel Xeon).", "HSE06-D3(BJ) single point in our DFT code, with a search for lower electronic states, 2 runs (126 to 131 atoms): 1,300 to 3,068 s each on 16 vCPUs (AMD EPYC, Intel Xeon).", "a run of our DFT code that needed more memory (126 atoms): 2,193 s on 16 vCPUs (Intel Xeon).", "ωB97M-V single point in our DFT code, with a search for lower electronic states (126 atoms): 4,307 s on 32 vCPUs (AMD EPYC 9755).", "r²SCAN+rVV10 relaxation of a molecule in our DFT code, with the learned potential PET-MAD choosing the steps (5 atoms): 35 s on 8 vCPUs (AMD EPYC).", "r²SCAN+rVV10 single point of a molecule in our DFT code, with a search for lower electronic states (5 atoms): 47 s on 8 vCPUs (AMD EPYC).", "rev-vdW-DF2 single point of a molecule in our DFT code, with a search for lower electronic states (5 atoms): 20 s on 8 vCPUs (AMD EPYC).", "RPBE single point of a molecule in our DFT code, with a search for lower electronic states (5 atoms): 14 s on 8 vCPUs (AMD EPYC).", "HSE06-D3(BJ) single point of a molecule in our DFT code, with a search for lower electronic states (5 atoms): 26 s on 8 vCPUs (AMD EPYC).", "ωB97M-V single point of a molecule in our DFT code, with a search for lower electronic states (5 atoms): 63 s on 8 vCPUs (AMD EPYC)."]}